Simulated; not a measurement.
{"material": "amorphous Si₆₂Sr₃₈ oxynitride with 37% N", "nominal_atomic_percent": {"N": 21.37, "O": 36.39, "Si": 26.19, "Sr": 16.05}, "how_its_cells_were_made": "The learned potential PET-MAD-S 1.6 cooled 6 melts of about 103 atoms (starting temperature 3700 to 4400 K) at 81 to 97 K/ps, with its pressure corrected to DFT's, to 45% of their starting temperature, and then to 300 K in a few ps. VASP, in r²SCAN+rVV10 without spin, then relaxed each glass's atoms and volume at 0 K. Springs kept the hot anions from pairing. So fast a quench leaves more disorder than a real glass has, and the composition may really crystallise or unmix.", "cell": "Number 4 of 6. One cell's values scatter about the glass's.", "atoms_in_the_cell": {"N": 22, "O": 38, "Si": 27, "Sr": 17}, "structure": {"method": "A learned potential's quench, last relaxed in r²SCAN+rVV10 by our DFT code.", "cubic_cell_side_angstrom": 11.306, "positions_angstrom": {"N": [[5.15, 9.09, 8.85], [11.28, 9.01, 3.93], [9.53, 3.23, 5.02], [4.46, 10.19, 6.83], [7.7, 2.24, 8.68], [7.98, 4.54, 7.04], [4.22, 1.53, 2.3], [7.24, 9.65, 6.72], [0.24, 2.68, 2.97], [3.44, 5.04, 8.54], [5.3, 0.67, 8.95], [2.07, 2.47, 8.71], [9.6, 8.2, 6.29], [5.14, 9.18, 0.21], [7.81, 5.42, 4.3], [6.85, 0.18, 2.83], [5.2, 2.78, 6.93], [10.24, 4.05, 8.74], [5.03, 0.73, 4.81], [9.62, 2.91, 0.79], [1.33, 5.22, 9.9], [7.98, 4.32, 10.25]], "O": [[8.84, 9.81, 3.31], [5.45, 7.59, 6.42], [3.28, 4.3, 2.43], [9.2, 7.35, 2.8], [0.67, 7.07, 5.57], [4.47, 3.31, 4.45], [2.93, 5.92, 5.22], [1.96, 7.54, 8.37], [9.65, 10.74, 7.25], [5.72, 3.91, 2.22], [10.98, 0.53, 5.29], [2.83, 11.01, 8.88], [6.62, 8.75, 2.57], [6.14, 6.91, 10.15], [0.59, 9.55, 6.52], [10.96, 10.74, 10.58], [10.66, 9.08, 1.34], [3.16, 3.57, 10.98], [0.83, 2.09, 0.41], [10.47, 6.75, 9.05], [10.53, 0.47, 1.75], [1.41, 6.42, 3.03], [5.62, 3.29, 9.57], [4.46, 10.17, 2.63], [8.27, 5.27, 1.48], [1.51, 10.6, 1.26], [2.82, 10.26, 4.74], [4.35, 7.53, 2.33], [0.62, 0.44, 7.86], [6.97, 1.79, 0.09], [7.01, 2.73, 4.93], [10.3, 5.43, 11.21], [8.13, 9.85, 0.76], [0.69, 4.54, 4.96], [2.81, 0.97, 6.48], [10.29, 5.02, 3.11], [3.58, 7.12, 10.36], [8.76, 9.01, 8.95]], "Si": [[10.06, 8.78, 2.85], [4.35, 3.15, 2.72], [2.17, 0.99, 8.02], [5.74, 9.04, 7.16], [10.79, 3.71, 4.03], [8.09, 4.04, 5.37], [7.1, 2.84, 10.23], [11.06, 8.48, 5.49], [5.01, 8.09, 10.27], [8.75, 9.29, 7.36], [10.93, 2.1, 1.5], [5.13, 8.86, 1.84], [5.84, 2.12, 8.32], [11.14, 11.03, 6.62], [8.57, 3.81, 8.48], [7.59, 10.1, 2.23], [9.09, 4.38, 0.29], [10.94, 5.33, 9.65], [4.43, 10.65, 8.5], [3.8, 11.17, 5.63], [2.55, 3.9, 9.52], [8.85, 5.73, 2.98], [2.57, 6.34, 9.23], [1.46, 5.96, 4.53], [11.25, 10.58, 0.83], [5.45, 2.32, 5.36], [5.16, 0.33, 3.05]], "Sr": [[4.96, 5.05, 0.19], [10.24, 5.71, 6.75], [8.48, 7.57, 10.9], [3.11, 1.09, 0.05], [2.82, 3.7, 6.42], [2.9, 8.16, 6.33], [1.29, 4.6, 1.28], [7.51, 7.98, 4.81], [4.93, 5.77, 3.81], [1.28, 0.48, 3.54], [8.48, 0.57, 5.15], [7.22, 10.86, 10.15], [0.12, 8.96, 9.04], [7.6, 2.48, 2.28], [5.83, 5.55, 8.01], [2.17, 8.67, 2.57], [10.81, 1.76, 9.71]]}}, "density": {"method": "The volume that VASP's r²SCAN+rVV10 gave after the learned potential's quench.", "known_error": "It was 4% from the measured density (root mean square) in 45 oxide glasses and dense films.", "g_per_cm3": 3.64}, "thermal_conductivity": {"method": "Calculated by the harmonic theory of Allen and Feldman, in r²SCAN+rVV10 without spin, by our plane-wave PAW DFT code. That relaxed the cell's atoms again at its volume, to 0.003 eV/Å, and found its force constants by perturbation theory, at 500 eV and Γ. They were interpolated to 4×4×4 wavevectors, with the long-ranged forces of the Born charges. A mode's diffusivity sums its couplings to the others by the heat flux, and we gave that sum's delta function a Gaussian's standard deviation of 1.3 meV, which is four spacings of the lower half of the modes. The modes have Bose–Einstein statistics, and the structure is frozen at every temperature. Anharmonicity, the long free paths of sound waves, any electrons' heat and a film's interfaces are left out.", "known_error": "It usually reads low, and it failed its check on films. For about 55 bulk oxide glasses at room temperature, it gave a median 0.8 of the measured value, and 0.65 to 1.1 for eight in ten. About a quarter of those were measured as diffusivities, which we multiplied by our own heat capacities. For 19 oxide and nitride films the median was 0.8 too, but that range was 0.5 to 1.6, and it predicted the changes between one laboratory's films no better than assuming none. In–Zn and In–Ga–Zn oxides read 0.45 to 0.75, and no oxide of Hf or Zr could be checked. Other temperatures are nearly unchecked, and the cold values can be much lower still, as Si₃N₄'s was at 100 K.", "at_300_k_w_per_m_k": 0.69, "along_x_y_and_z_at_300_k_w_per_m_k": [0.635, 0.741, 0.694], "by_temperature_w_per_m_k": {"100 K": 0.359, "150 K": 0.486, "200 K": 0.576, "250 K": 0.642, "300 K": 0.69, "400 K": 0.755, "500 K": 0.794, "600 K": 0.819}}, "dielectric_response": {"method": "Perturbation theory in r²SCAN+rVV10 by our DFT code, on a shifted 2×2×2 mesh, with the ions' part from the harmonic modes at Γ. One soft mode can dominate that part in a cell.", "known_error": "These weren't themselves checked against measurements. In 356 oxide cells both constants were a median 2% above those of a method in VASP, whose static constant erred by about 25% against measured oxides. That one was 1.6 to 1.8 times too high for five of nine films with much La or Zr, and only 0.4 to 0.6 of the four highest measured constants, those of Nb₂O₅, SrTa₂O₆, LaLuO₃ and a bismuth borate.", "electronic_dielectric_constant": 3.17, "static_dielectric_constant": 12.1, "mean_born_charges_e": {"N": -2.26, "O": -1.93, "Si": 3.01, "Sr": 2.47}}, "run_times": ["r²SCAN+rVV10 relaxation, perturbation theory with a field and Allen–Feldman sums in our DFT code (104 atoms): 536 s on 16 vCPUs (AMD EPYC)."]}